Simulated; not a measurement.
{"formula": "LaIrGa4", "space_group": "Cmcm", "property": "Bader charges", "method": {"name": "r²SCAN, with Bader's analysis of the density", "program": "our DFT code", "known_error": "In our tests on over 100 crystals, our DFT code's and VASP's mean charges of an element differed by 0.01 e in the median, and by about 0.3 e at most, in perchlorates, where our DFT code's match a calculation with all the electrons."}, "notes": ["Sites are numbered by element in the order of the structure's list, and are given only where an element's atoms differ by 0.05 e or more.", "A Bader charge is not an oxidation state: in a salt it's usually smaller, and in an alloy it also counts how the atoms share the space.", "Our own script averages the atoms' charges, and gives any maximum of the density on a bond between two like atoms of a non-metal or metalloid to those atoms.", "Electrons between the atoms, as in an electride, count as an atom's unless the density has a maximum there.", "The values leave out spin–orbit coupling."], "values": {"mean_charges_e": {"La": 1.44, "Ir": -1.5, "Ga": 0.02}, "charges_of_unlike_sites_e": {"Ga1": -0.4, "Ga2": -0.04, "Ga3": 0.25}, "mean_basin_volumes_Å3": {"La": 21.5, "Ir": 22.8, "Ga": 17.8}}, "structure": {"cell": {"a": 4.304, "b": 16.098, "c": 6.661}, "sites": [["La", "4c", 0, 0.3819, 0.25], ["Ir", "4c", 0, 0.7207, 0.25], ["Ga", "4a", 0, 0, 0], ["Ga", "4c", 0, 0.5696, 0.25], ["Ga", "8f", 0, 0.1865, 0.0528]], "relaxed_in": "r²SCAN", "starting_structure": "a calculated one from the Alexandria database"}, "ground_state": {"method": "r²SCAN", "program": "our DFT code", "energy_above_hull_meV_per_atom": 49, "magnetic_order": "none"}, "run_times": {"this_property": ["Our DFT code, r²SCAN single point with Bader charges (12 atoms, 360 k-points): 57 s on 4 vCPUs (AMD EPYC)."]}}